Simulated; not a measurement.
{"material": "amorphous Zr₀.₉Si₀.₁O₂ on GaP", "family": "amorphous insulators on silicon, germanium and other cubic channels", "design": {"channel": "GaP", "host": "Zr", "guest": "Si", "share": 0.1, "nitrogen": 0}, "what": "one cell of amorphous Zr₀.₉Si₀.₁O₂", "formula": "Zr30O66Si3", "method": "Quenched from the melt with the learned potential PET-MAD, which also gave the vibrations, and relaxed with its cell in r²SCAN (our DFT code). The gap with vibrations is from one snapshot, so its difference from the gap at rest is noisy. A gap is at Γ. It passes over one filled level for every 20 anions, and up to as many empty ones that are spread over fewer than ten atoms. The optical permittivity is from r²SCAN in VASP.", "check_against_measurements": {"summary": "This method failed its check, against internal photoemission from one group on 12 channels and photoemission from seven groups on silicon. Between channels, a change in the insulator's conduction edge over the channel's valence edge was 0.68 eV off (root mean square), where 0.5 was allowed and predicting no change gives 0.70. A change of insulator was 0.69 eV off for electrons, against 0.64, and 0.87 for holes, against 0.92. Without silica, both were about twice as far off as predicting no change. Against internal photoemission, the conduction edges of insulators other than silica lay 0.5 eV too low on silicon, on average, and 0.5 eV too high on germanium. Barriers for holes were 0.7 eV too high on average, and Al₂O₃'s and HfO₂'s on silicon 0.9 to 2.3 eV too high. Nine of the alloy channels weren't compared, SiGe among them. The channel's gap, which the barrier for electrons subtracts, is unchecked, as are the density, the permittivity and the bonds.", "properties": {}}, "caveats": ["By our own rule, a cell is partly crystallised if its cations' strongest Bragg peak is over half a perfect crystal's. Glassy ones have 0.15 to 0.4 of it, and some lie between.", "The hybrid's gaps of these glasses can miss those of real films by about 2 eV either way. Silica's is 9.9 eV against a measured 8.9 (Afanas'ev and Stesmans, 2000)."], "quench_ps": 14.1, "partly_crystallised": false, "density_g_cm3": 4.838, "optical_permittivity_zz": 4.181, "gap_ev": {"r2scan": 4.188, "hse06": 5.273, "dielectric_dependent_pbe0": 5.938, "dielectric_dependent_pbe0_with_vibrations": 5.692}, "cations": {"Si": {"anions_around": 4.0, "median_bond_angstrom": 1.628}, "Zr": {"anions_around": 6.367, "median_bond_angstrom": 2.11}}, "largest_force_left_ev_angstrom": 0.039, "structure_from_learned_potential": {"lattice_angstrom": [[11.028, 0.0, 0.0], [0.0, 11.028, 0.0], [0.0, 0.0, 11.028]], "sites_fractional": [["O", 0.6268, 0.5863, 0.5538], ["Zr", 0.9832, 0.5827, 0.9468], ["O", 0.8291, 0.2699, 0.2185], ["O", 0.5198, 0.1817, 0.011], ["Zr", 0.6216, 0.6463, 0.3818], ["Zr", 0.6335, 0.0474, 0.923], ["O", 0.4607, 0.2268, 0.2341], ["Zr", 0.0147, 0.5964, 0.4744], ["O", 0.6944, 0.8687, 0.9783], ["O", 0.213, 0.4528, 0.7967], ["Zr", 0.7232, 0.3959, 0.5525], ["O", 0.9625, 0.5467, 0.2959], ["O", 0.3533, 0.7294, 0.7628], ["O", 0.3209, 0.9453, 0.5857], ["O", 0.0056, 0.2111, 0.8261], ["Zr", 0.5083, 0.6862, 0.6633], ["Zr", 0.667, 0.9125, 0.1829], ["Zr", 0.4926, 0.5209, 0.12], ["O", 0.4662, 0.4433, 0.9551], ["Zr", 0.3029, 0.3526, 0.6483], ["O", 0.584, 0.6896, 0.8219], ["O", 0.8987, 0.7293, 0.0267], ["O", 0.6614, 0.0784, 0.2998], ["Si", 0.6513, 0.1047, 0.444], ["O", 0.5037, 0.9498, 0.0713], ["O", 0.3804, 0.2975, 0.8039], ["O", 0.4856, 0.5432, 0.308], ["O", 0.3449, 0.3583, 0.454], ["O", 0.3853, 0.0171, 0.2816], ["O", 0.3655, 0.1767, 0.5994], ["O", 0.2142, 0.104, 0.4171], ["O", 0.1452, 0.2603, 0.6242], ["Zr", 0.8997, 0.3053, 0.9508], ["O", 0.9349, 0.443, 0.8226], ["O", 0.084, 0.6427, 0.1152], ["O", 0.0761, 0.8665, 0.1857], ["O", 0.8804, 0.4648, 0.057], ["O", 0.6255, 0.4012, 0.7062], ["O", 0.1068, 0.431, 0.0076], ["Zr", 0.3458, 0.54, 0.4287], ["Zr", 0.2835, 0.3805, 0.9561], ["Zr", 0.3814, 0.0812, 0.1105], ["Si", 0.9273, 0.7401, 0.6681], ["O", 0.8638, 0.6745, 0.5566], ["O", 0.5787, 0.8265, 0.3276], ["O", 0.0206, 0.0242, 0.5609], ["Zr", 0.1894, 0.0764, 0.6073], ["O", 0.0726, 0.7218, 0.6349], ["Zr", 0.3767, 0.1769, 0.4003], ["Zr", 0.1223, 0.0931, 0.9357], ["O", 0.6461, 0.2487, 0.4689], ["O", 0.0293, 0.9274, 0.9331], ["O", 0.7993, 0.0327, 0.8322], ["O", 0.0019, 0.7745, 0.3885], ["O", 0.5542, 0.6804, 0.0871], ["O", 0.127, 0.4992, 0.5913], ["O", 0.9877, 0.182, 0.0645], ["Zr", 0.4112, 0.8819, 0.4237], ["Zr", 0.8604, 0.8566, 0.8939], ["O", 0.8479, 0.2517, 0.6382], ["O", 0.7554, 0.6489, 0.2469], ["O", 0.7246, 0.2704, 0.94], ["Si", 0.9695, 0.2076, 0.2127], ["O", 0.1276, 0.6818, 0.8829], ["O", 0.5128, 0.0554, 0.477], ["O", 0.8319, 0.882, 0.221], ["O", 0.8953, 0.6857, 0.8034], ["Zr", 0.8031, 0.4657, 0.229], ["Zr", 0.4889, 0.7839, 0.9459], ["O", 0.0599, 0.3204, 0.2447], ["O", 0.3272, 0.7457, 0.021], ["O", 0.2421, 0.8519, 0.3779], ["O", 0.8859, 0.8768, 0.6992], ["O", 0.4937, 0.9438, 0.8404], ["Zr", 0.4685, 0.0157, 0.675], ["O", 0.3644, 0.5363, 0.6201], ["Zr", 0.9993, 0.3589, 0.6732], ["O", 0.2554, 0.2109, 0.0159], ["Zr", 0.0873, 0.9397, 0.3537], ["O", 0.538, 0.8591, 0.6051], ["O", 0.7082, 0.4657, 0.3826], ["O", 0.2138, 0.0617, 0.7873], ["O", 0.5806, 0.1451, 0.7629], ["O", 0.7169, 0.0741, 0.0877], ["Zr", 0.1296, 0.4796, 0.1924], ["Zr", 0.2109, 0.628, 0.7273], ["Zr", 0.1622, 0.808, 0.0306], ["Zr", 0.5631, 0.3153, 0.845], ["O", 0.4323, 0.7009, 0.4664], ["Zr", 0.8663, 0.0656, 0.6563], ["O", 0.2388, 0.9823, 0.0418], ["O", 0.6385, 0.4101, 0.1467], ["O", 0.9065, 0.4458, 0.5353], ["O", 0.1865, 0.5667, 0.3569], ["O", 0.7451, 0.0348, 0.5304], ["Zr", 0.6382, 0.2206, 0.1639], ["O", 0.9932, 0.0896, 0.2909], ["Zr", 0.9349, 0.7349, 0.2174], ["O", 0.3082, 0.4642, 0.1348]]}, "structure_after_r2scan": {"lattice_angstrom": [[10.934, 0.052, -0.062], [0.052, 10.958, -0.081], [-0.062, -0.081, 11.106]], "sites_fractional": [["O", 0.6301, 0.5829, 0.5559], ["Zr", 0.9815, 0.5803, 0.9437], ["O", 0.8307, 0.2706, 0.2205], ["O", 0.5179, 0.1863, 0.0167], ["Zr", 0.6258, 0.6478, 0.3857], ["Zr", 0.6328, 0.051, 0.928], ["O", 0.4584, 0.2257, 0.2402], ["Zr", 0.014, 0.5976, 0.4708], ["O", 0.6929, 0.8717, 0.9786], ["O", 0.2146, 0.4561, 0.7947], ["Zr", 0.7187, 0.3981, 0.5509], ["O", 0.9634, 0.5446, 0.2925], ["O", 0.358, 0.7292, 0.7703], ["O", 0.3206, 0.943, 0.5839], ["O", 0.9986, 0.1998, 0.8186], ["Zr", 0.5113, 0.6858, 0.6663], ["Zr", 0.6659, 0.912, 0.1848], ["Zr", 0.4892, 0.5297, 0.1175], ["O", 0.4648, 0.4489, 0.9531], ["Zr", 0.3054, 0.3554, 0.6483], ["O", 0.5924, 0.6908, 0.8226], ["O", 0.8951, 0.7263, 0.0231], ["O", 0.6631, 0.0757, 0.3052], ["Si", 0.6502, 0.1047, 0.4482], ["O", 0.5027, 0.9497, 0.0748], ["O", 0.3782, 0.2949, 0.8053], ["O", 0.4855, 0.5501, 0.3047], ["O", 0.3454, 0.3593, 0.4549], ["O", 0.3786, 0.0177, 0.2814], ["O", 0.3653, 0.1773, 0.5996], ["O", 0.2105, 0.0983, 0.4217], ["O", 0.1464, 0.2632, 0.6266], ["Zr", 0.9006, 0.3015, 0.9468], ["O", 0.934, 0.4397, 0.821], ["O", 0.0839, 0.64, 0.1123], ["O", 0.08, 0.8643, 0.1826], ["O", 0.8792, 0.4628, 0.0544], ["O", 0.6115, 0.399, 0.7001], ["O", 0.1042, 0.4252, 0.004], ["Zr", 0.3485, 0.5414, 0.428], ["Zr", 0.2829, 0.3787, 0.9537], ["Zr", 0.3797, 0.0822, 0.1112], ["Si", 0.9243, 0.7443, 0.6645], ["O", 0.862, 0.6825, 0.5486], ["O", 0.58, 0.8269, 0.3293], ["O", 0.0165, 0.0295, 0.5748], ["Zr", 0.1884, 0.0769, 0.6101], ["O", 0.0716, 0.7269, 0.6342], ["Zr", 0.3738, 0.1755, 0.4031], ["Zr", 0.1241, 0.0863, 0.9317], ["O", 0.6383, 0.2513, 0.4658], ["O", 0.0314, 0.9212, 0.9308], ["O", 0.8002, 0.0347, 0.8421], ["O", 0.004, 0.7749, 0.3838], ["O", 0.5638, 0.6845, 0.0855], ["O", 0.1263, 0.5022, 0.5907], ["O", 0.9867, 0.1787, 0.0614], ["Zr", 0.4127, 0.8813, 0.4233], ["Zr", 0.8585, 0.8556, 0.893], ["O", 0.8422, 0.2609, 0.6367], ["O", 0.7567, 0.6507, 0.2487], ["O", 0.7251, 0.2698, 0.9339], ["Si", 0.9706, 0.2053, 0.2093], ["O", 0.1293, 0.6779, 0.8836], ["O", 0.5118, 0.0535, 0.4788], ["O", 0.834, 0.8829, 0.2168], ["O", 0.8972, 0.6851, 0.7973], ["Zr", 0.8006, 0.4669, 0.2247], ["Zr", 0.4929, 0.7841, 0.9449], ["O", 0.066, 0.3152, 0.2409], ["O", 0.3339, 0.7337, 0.0267], ["O", 0.2467, 0.8412, 0.3726], ["O", 0.8776, 0.8796, 0.7009], ["O", 0.4909, 0.947, 0.8458], ["Zr", 0.4673, 0.015, 0.6804], ["O", 0.3641, 0.5405, 0.6192], ["Zr", 0.9979, 0.3637, 0.668], ["O", 0.2538, 0.2082, 0.014], ["Zr", 0.0933, 0.9371, 0.3485], ["O", 0.5429, 0.8593, 0.614], ["O", 0.7093, 0.466, 0.38], ["O", 0.2219, 0.0585, 0.7877], ["O", 0.5808, 0.1445, 0.7661], ["O", 0.7146, 0.077, 0.0938], ["Zr", 0.1295, 0.4764, 0.1899], ["Zr", 0.2114, 0.6316, 0.7268], ["Zr", 0.1678, 0.8018, 0.0304], ["Zr", 0.5626, 0.3184, 0.8444], ["O", 0.44, 0.7014, 0.4708], ["Zr", 0.8659, 0.0741, 0.6693], ["O", 0.2417, 0.9771, 0.0372], ["O", 0.6342, 0.4113, 0.1459], ["O", 0.9049, 0.4509, 0.5333], ["O", 0.1873, 0.5631, 0.3557], ["O", 0.745, 0.0421, 0.539], ["Zr", 0.6344, 0.2215, 0.1734], ["O", 0.9949, 0.0872, 0.2868], ["Zr", 0.9356, 0.734, 0.2134], ["O", 0.3071, 0.4625, 0.1316]]}, "run_times": ["r²SCAN and HSE06 on the channel's crystal in our DFT code (8 atoms): 15 s on 16 vCPUs (AMD EPYC).", "melt, quench and vibrations of the glass with PET-MAD, 6 runs (99 atoms): 1,009 to 1,249 s each on 4 vCPUs (Intel Xeon).", "r²SCAN relaxation of the glass in our DFT code, 6 runs (99 atoms): 98 to 351 s each on 16 vCPUs (AMD EPYC, Intel Xeon).", "levels of the glass in our DFT code, once with HSE06 and twice with dielectric-dependent PBE0, 6 runs (99 atoms): 183 to 368 s each on 16 vCPUs (AMD EPYC).", "melt and quench of the insulator on the channel with PET-MAD, 10 runs (217 atoms): 1,034 to 1,223 s each on 16 vCPUs (AMD EPYC, Intel Xeon).", "r²SCAN relaxation of the stack in our DFT code, 10 runs (217 atoms): 123 to 203 s each on 16 vCPUs (AMD EPYC)."]}